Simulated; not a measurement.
{"formula": "NaYbSiO4", "space_group": "Pnma", "property": "band gap", "method": {"name": "HSE06, without phonons or spin–orbit coupling", "program": "dft", "known_error": "We have no test on such magnets, and in our tests on 44 magnetic insulators of 3d metals HSE06 missed the measured gap by 0.7 eV on average."}, "notes": ["Spin–orbit coupling, which is left out, splits a partly filled f shell, and may change this gap markedly.", "Coordinates of k are in the reciprocal axes of the conventional cell.", "The remaining notes are on the crystal's structure and ground state.", "r²SCAN binds trivalent Yb too weakly, by about 0.6 eV for each Yb atom beyond its usual error, and divalent YbCl₂ by 0.4, in our tests against measurement. It also puts Yb's filled 4f levels too high, which narrows the gap of a compound of divalent Yb or closes it.", "r²SCAN can choose the wrong magnetic order, or give one to a crystal that really has none."], "caution": "The crystal's structure or ground state is in some doubt; see the notes after the results.", "values": {"band_gap_eV": 4.88, "gap_type": "direct", "valence_top_at": "zone-boundary point k = (0, 0, 0.5)", "conduction_bottom_at": "zone-boundary point k = (0, 0, 0.5)", "least_direct_gap_eV": 4.88, "band_gap_with_spin_orbit_eV": null}, "structure": {"cell": {"a": 11.03, "b": 6.342, "c": 5.085}, "sites": [["Na", "4a", 0, 0, 0], ["Yb", "4c", 0.2206, 0.25, 0.4992], ["Si", "4c", 0.4006, 0.25, 0.9401], ["O", "4c", 0.0395, 0.25, 0.6655], ["O", "4c", 0.3877, 0.25, 0.2554], ["O", "8d", 0.1714, 0.5501, 0.2984]], "relaxed_in": "r²SCAN", "starting_structure": "a calculated one from the Materials Project"}, "ground_state": {"method": "r²SCAN", "program": "dft", "energy_above_hull_meV_per_atom": 0, "band_gap_eV": 0.85, "band_gap_with_spin_orbit_eV": 0.68, "magnetic_order": "ferromagnetic", "kind_of_order_is_decided_in_this_method": false}, "notes_on_the_results": {"notes": ["Both edges belong to the minority spin.", "The valence bands are as high at the zone-boundary point k = (0.5, 0, 0.5), to within 0.01 eV.", "The conduction bands are as low at Γ, to within 0.01 eV.", "HSE06 with spin–orbit coupling isn't set up here for magnets. The change that the coupling makes in r²SCAN would leave a gap of 4.71 eV, but what it does to this partly filled shell there needn't hold in HSE06.", "The remaining notes are on the crystal's structure and ground state.", "Learned potentials relaxed some other structures of this formula and put them higher, and DFT didn't calculate them, so one may still be lower.", "The magnetic order is undecided, since the lowest states are too close to rank with confidence.", "The gap depends on the order: in r²SCAN and on the same k-points, another state, with opposed spins and no net moment, has a gap that is 0.15 eV wider."]}, "run_times": {"this_property": ["HSE06 single point with band energies (28 atoms, 24 k-points, bands at 4 k-points, spin-polarised): 21 min on 16 vCPUs (AMD EPYC)."]}}